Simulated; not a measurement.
{"property": "capture of carriers at a defect's level", "host": "Hf₀.₅Zr₀.₅O₂ in hafnia's polar orthorhombic form, with Hf and Zr in alternate (001) planes", "formula": "HfZrO4", "space_group": "Pc", "defect": "Zn on a site of Hf", "symbol": "Zn_Hf", "level": "(0/-1)", "series": ["Capture at the levels of Zn_Hf in Hf₀.₅Zr₀.₅O₂ in hafnia's polar orthorhombic form, with Hf and Zr in alternate (001) planes", "Capture at the (0/-1) level of Zn_Hf in Hf₀.₅Zr₀.₅O₂ in hafnia's polar orthorhombic form, with Hf and Zr in alternate (001) planes, alone and with a neighbouring defect", "Capture at the (0/-1) level of defects on a site of Hf in Hf₀.₅Zr₀.₅O₂ in hafnia's polar orthorhombic form, with Hf and Zr in alternate (001) planes", "Capture at the (0/-1) level of Zn on a cation's site, in several hosts"], "method": "Every value is calculated by DFT, and not measured, in our plane-wave PAW DFT code. Each is under its method's name: the screened hybrid HSE06; DD-r²SCAN, which is r²SCAN with a share of 1/ε∞ = 0.205 of unscreened exact exchange; the middle-range hybrid HISS; or plain r²SCAN, whose gap is too narrow. The cell has 144 sites, on r²SCAN's lattice, with one mean-value k-point and smooth cutoffs centred on 510 eV (HSE06 and HISS) and 540 eV (DD-r²SCAN and r²SCAN). Each charge's start came from a search of many sites, shapes and spins in r²SCAN and HSE06. HSE06 relaxed those starts. To find two states that a downhill path joins, one charge's structure is then given the other charge and relaxed. Each method relaxed both states at those spins, and followed each along the line through the minima, with closed shells kept unpolarised. Lower electronic states were searched for at both minima's structures, and not at the other points. The points take a looser SCF tolerance than the default, which moved a test's energy by under 0.2 meV. Where the carrier leaves its orbital on the defect, the difference of the two curves is extended as a straight line. Levels have Kumagai and Oba's correction (Phys. Rev. B 89, 195205), and count from that method's own band edges. The ions beyond the cell are added, as a second vibration that a point charge displaces, to the relaxation energies, Huang–Rhys factors, light, barriers and cross-sections. Cross-sections follow Alkauskas, Yan and Van de Walle (Phys. Rev. B 90, 075202), on each method's anharmonic curves. All take HSE06's electron–phonon coupling with the bands within 26 meV of the edge, uncorrected for the cell's charge, and a point charge's Sommerfeld factor at HSE06's harmonic mean mass. That analysis is by our own code. There is no spin–orbit coupling, dispersion term, vibrational entropy or narrowing of the gap by vibrations.", "lab_check": {"result": "This kind missed most of the marks that were set before it was compared with measurements. Only its levels passed. The figures are HSE06's, mostly for Si, Ge and GaN, and no gate oxide or silicon nitride was checked.", "levels": "Passed in HSE06 and DD-r²SCAN, and missed in the other two. 55 of 57 were found, and missed by 0.13 eV on average (10% of the gap), and by up to 0.67. DD-r²SCAN's missed by 0.13, HISS's by 0.18 and r²SCAN's by 0.28. Differences within a host missed by 0.14 eV, which is 90% of their mean size, though those over 0.2 eV had the right sign in 93% of pairs. The only three in oxides (Ga₂O₃ and ZnO) were all about 0.4 eV too shallow (34 to 71% of their depth). HSE06's gaps of GaN and AlN are 8% too narrow, and the other hybrids' 5 to 16% too wide. Oxides' gaps may be further off.", "relaxation_energies": "Missed. 20 were too large by 0.17 eV on average (53% of the measured mean), as an offset and not a factor, and the other hybrids' were larger still. In GaN about 0.07 eV of that comes from how the measured ones are defined. Changes within a host were good to 28%, and those over 0.1 eV had the right sign in 96% of pairs. Ten phonon energies were 37% too low, largely as they leave out the ions beyond the cell.", "light": "Missed. All 16 energies were too low, by 0.45 eV on average (17%; DD-r²SCAN's missed by 12% and HISS's by 11%) and by up to 1.3 in ZnO, though changes over 0.2 eV within a host all had the right sign. Ten widths in GaN were within 11% on average, but their order was unreliable.", "cross_sections": "Missed badly. 30 of 44 got a value. The 16 that release under three times their relaxation energy were off by a median factor of 10, and by up to 10⁵. The other 14 were off by a median factor of about 6,000, and by up to 10¹⁰ or more, nearly all too low, as were all 7 at attractive centres.", "barriers": "Missed. The cross-sections' own had a value for only 11, which missed by 0.02 eV on average, or as much as their size. Of the 16 classical barriers on the curves, 8 were under 0.1 eV, and the rest were 0.12 to 2.3 eV. So a high barrier or a small cross-section here doesn't show that the real capture is slow."}, "known_error": "A random sample, of 69 levels of 25 defects, was repeated in HSE06 in a cell about twice as large, at one k-point. In gaps over 2 eV the levels moved by 0.3% of the gap on average, the relaxation energies by 1.5% of their mean and the barriers by 5% of theirs. In narrower gaps those were 1.3%, 7% and 27%, the last mostly in a few cases. Cross-sections typically moved under twofold, but at worst by over 10⁵ (in Ge). By the later, fuller set of those repeats, about one in nine distances between the minima, and one in seven Huang–Rhys factors, moved by 10% or more. Searching 26 crossings in all coordinates changed their barriers by about 20% of their mean, and lowered 5 by over 0.1 eV. In a small cell, VASP's HSE06 repeated 172 sums of the two relaxation energies to 0.3% of their mean in the wider gaps, and to 0.5% in the narrower. In one more it ended in another electronic state, and was 55% higher. A barrier that rests on an extended curve is rough. Searching 47 defects again, with three times the random moves, found a state that was over 0.1 eV lower at 5 of their 154 stable charges (3%), all in oxides.", "definitions": "Q is the mass-weighted distance along the straight line from the higher charge's minimum (x = 0) to the lower's (x = 1). A charge's relaxation energy is its energy at the other's structure above its own minimum. Its phonon energy is from the cell's curvature along Q about that minimum, and its Huang–Rhys factor counts the phonons in its relaxation. A barrier on the curves is the least classical energy at which the two states meet, with the carrier at its band's edge. Tunnelling or a crossing off the line can make a real activation energy far lower, and a repulsive centre's field adds to it. Marcus's is (released − λ)²/4λ, for the mean relaxation energy λ, where the two are within twofold. A capture is inverted if it releases more than the final charge's relaxation energy. Light's energies are vertical ones, between the level and that band's edge. They're given where they lie in the gap and both charges keep the carrier on the defect, and don't show that it glows. A width is at half height, for a Gaussian. It takes one vibration along the line for all those in the cell, and so is narrower than they would give wherever soft and stiff ones both take part. A cross-section is for direct capture by many phonons alone, into one final structure, and is the coefficient over √(3kT/m), with the density-of-states mass. It leaves out capture through excited or hydrogen-like states, other vibrations, Auger capture and light, so a real one can be far larger. The carrier is taken to be in its band, though many oxides trap holes by themselves. A host's atom between the sites, with an empty site beside it, has sometimes just swung aside by about 1 Å, with its bonds whole. A small v is a vacancy.", "notes_with_values_in_HSE06_unless_they_name_another_method": ["In this host HSE06 traps a hole with no defect, about 0.35 eV from its band's edge. So a defect binds one only by as much as its level is deeper than that.", "Some of these results are doubtful; see the notes after them."], "band_gap_eV": {"HSE06": 5.62, "DD-r²SCAN": 6.33, "HISS": 6.49, "r²SCAN": 4.47}, "level_above_valence_band_eV": {"HSE06": 1.79, "DD-r²SCAN": 1.9, "HISS": 2.31, "r²SCAN": 0.73}, "distance_between_the_minima_u½Å": {"HSE06": 6.28, "DD-r²SCAN": 6.19, "HISS": 6.23, "r²SCAN": 6.18}, "longest_move_of_an_atom_Å": {"HSE06": 1.06, "DD-r²SCAN": 1.04, "HISS": 1.07, "r²SCAN": 1.01}, "part_of_each_relaxation_energy_from_ions_beyond_the_cell_eV": 0.29, "states": [{"charge": 0, "net_spin_μB": 0, "structure_in_HSE06": "One O lies between the sites, with 1 O at 1.45 Å, 1 Zn at 1.96 Å and 1 Zr at 2.24 Å. One Zn lies 0.33 Å from a 7-fold site of Hf, with 7 O at 1.94 to 2.48 Å. A 3-fold site of O is empty, 1.07 Å from the O and 2.30 Å from the Zn. Those two atoms are 1.96 Å apart.", "relaxation_is_a_rough_one_from_an_extended_curve_in": "HSE06 and r²SCAN", "relaxation_energy_eV": {"HSE06": 2.85, "DD-r²SCAN": 2.87, "HISS": 3.68, "r²SCAN": 1.63}, "phonon_energy_meV": {"HSE06": 72, "DD-r²SCAN": 71, "HISS": 79, "r²SCAN": 60}, "Huang_Rhys_factor": {"HSE06": 39.0, "DD-r²SCAN": 40.0, "HISS": 47.0, "r²SCAN": 26.0}}, {"charge": -1, "net_spin_μB": 1, "structure_in_HSE06": "One Zn lies on a 7-fold site of Hf, with 7 O at 2.08 to 2.61 Å.", "relaxation_is_a_rough_one_from_an_extended_curve_in": "HSE06, HISS and r²SCAN", "relaxation_energy_eV": {"HSE06": 4.34, "DD-r²SCAN": 4.33, "HISS": 4.92, "r²SCAN": 4.05}, "phonon_energy_meV": {"HSE06": 32, "DD-r²SCAN": 33, "HISS": 35, "r²SCAN": 28}, "Huang_Rhys_factor": {"HSE06": 130.0, "DD-r²SCAN": 120.0, "HISS": 130.0, "r²SCAN": 140.0}}], "electron_capture": {"reaction": "Zn_Hf(0) + e⁻ → Zn_Hf(-1)", "centre": "neutral", "energy_released_eV": {"HSE06": 3.83, "DD-r²SCAN": 4.43, "HISS": 4.19, "r²SCAN": 3.74}, "barrier_rests_on_an_extended_curve_in": "HSE06, DD-r²SCAN, HISS and r²SCAN", "barrier_on_the_curves_eV": {"HSE06": 0.03, "DD-r²SCAN": 0.0, "HISS": 0.05, "r²SCAN": 0.01}, "Marcus's_barrier_eV": {"HSE06": 0.0, "DD-r²SCAN": 0.05, "HISS": 0.0}, "emitted_light_eV": {"DD-r²SCAN": 0.1}, "no_cross_section": "No usable electron–phonon coupling was obtained."}, "hole_capture": {"reaction": "Zn_Hf(-1) + h⁺ → Zn_Hf(0)", "centre": "attractive", "energy_released_eV": {"HSE06": 1.79, "DD-r²SCAN": 1.9, "HISS": 2.31, "r²SCAN": 0.73}, "barrier_rests_on_an_extended_curve_in": "r²SCAN", "Marcus's_barrier_eV": {"HSE06": 0.23, "DD-r²SCAN": 0.2, "HISS": 0.23}, "absorbed_light_that_frees_the_carrier_eV": {"DD-r²SCAN": 6.23}, "no_cross_section": "No usable electron–phonon coupling was obtained."}, "agreement_between_methods": {"the_level_lies": {"in the gap's lower half": "HSE06, DD-r²SCAN, HISS and r²SCAN"}, "the_lower_barrier_on_the_curves_is": {"the electron's": "HSE06, DD-r²SCAN, HISS and r²SCAN"}, "the_electron's_capture_is": {"not inverted": "HSE06, HISS and r²SCAN", "inverted": "DD-r²SCAN"}, "the_hole's_capture_is": {"not inverted": "HSE06, DD-r²SCAN, HISS and r²SCAN"}, "range_of_λ_among_the_hybrids_as_percent_of_its_mean": 18}, "atoms_in_HSE06": {"orbital_that_takes_the_carrier": "By Löwdin's projections at x = 0.44 and one k-point, which can make like atoms differ, it has 46% on O1 (mostly p) and 35% on O2 (mostly p), and 2% on the half of the atoms that is furthest from the defect.", "bonds_and_near_distances_that_change_most_Å_from_0_to_-1": ["O2–O1 1.451 → 2.673", "O1–Hf1 3.347 → 2.267", "O2–Zr1 2.858 → 3.194", "O2–Zn1 2.482 → 2.155", "Zr2–O2 2.259 → 2.087", "O3–Zn1 1.941 → 2.094"], "columns": "atom | place at x = 0, in Å from the defect's middle | move to x = 1, in Å | moments at x = 0 and 1, in μB | Bader charges likewise", "nearest_atoms": ["Zn1 | 0.22 -1.20 0.65 | 0.15 0.24 -0.03 | 0.00 0.01 | 1.42 1.43", "O1 | 0.40 0.46 -0.38 | -1.04 0.16 0.10 | 0.00 0.80 | -0.70 -0.83", "O2 | 1.84 0.32 -0.47 | 0.14 -0.19 0.15 | 0.00 0.04 | -0.78 -1.33", "O3 | -1.17 -1.99 1.74 | 0.04 0.04 -0.05 | 0.00 0.00 | -1.35 -1.35", "O4 | 1.54 -2.37 1.78 | 0.02 0.01 0.00 | 0.00 0.00 | -1.36 -1.36", "O5 | 1.38 -2.31 -0.84 | -0.01 -0.07 0.01 | 0.00 0.00 | -1.37 -1.37", "Zr1 | 0.06 1.75 -2.18 | -0.10 0.02 0.02 | 0.00 0.00 | 2.73 2.73", "O6 | 0.82 0.05 2.43 | -0.01 0.02 -0.02 | 0.00 0.01 | -1.32 -1.33", "O7 | -1.31 2.84 -0.80 | -0.02 0.22 -0.02 | 0.00 0.00 | -1.40 -1.39", "Hf1 | -2.51 1.81 0.55 | 0.10 -0.02 -0.06 | 0.00 0.00 | 2.74 2.77", "O8 | -1.41 -2.04 -0.88 | -0.02 -0.02 -0.04 | 0.00 0.01 | -1.35 -1.34", "O9 | 1.32 2.83 -0.84 | -0.06 -0.09 0.02 | 0.00 0.01 | -1.38 -1.39", "O10 | -3.13 0.09 -0.28 | -0.05 -0.01 0.00 | 0.00 0.07 | -1.39 -1.35", "O11 | 0.87 0.08 -2.96 | -0.07 0.01 0.09 | 0.00 0.00 | -1.35 -1.36", "Hf2 | 2.94 1.87 0.48 | -0.05 -0.14 -0.03 | 0.00 0.00 | 2.77 2.76", "Zr2 | 2.56 -1.00 -2.16 | -0.03 0.07 0.12 | 0.00 0.00 | 2.74 2.75", "Zr3 | -0.06 1.72 2.99 | -0.01 0.01 0.02 | 0.00 0.00 | 2.73 2.72"]}, "curves_in_HSE06": {"columns": "x | Q in u½Å | the cell's energy in eV above its own minimum, of Zn_Hf(0) | of Zn_Hf(-1). Brackets mark a point that the curve leaves out, as one charge's electrons are changing their state there or before it, and a dash one that wasn't obtained.", "points": ["-0.27 | -1.67 | 2.663 | –", "-0.21 | -1.32 | 1.452 | –", "-0.15 | -0.94 | 0.635 | –", "-0.10 | -0.63 | 0.249 | (4.118)", "0.00 | 0.00 | 0.000 | (3.743)", "0.11 | 0.70 | 0.196 | 2.840", "0.22 | 1.40 | 0.627 | 1.875", "0.33 | 2.09 | 1.130 | 1.198", "0.44 | 2.79 | 1.606 | 0.762", "0.56 | 3.49 | 1.988 | 0.486", "0.67 | 4.19 | 2.239 | 0.306", "0.78 | 4.89 | 2.380 | 0.169", "0.89 | 5.58 | 2.455 | 0.052", "1.00 | 6.28 | (2.519) | 0.000", "1.19 | 7.48 | (2.753) | 0.217", "1.31 | 8.22 | (3.106) | 0.634", "1.44 | 9.04 | – | 1.459", "1.55 | 9.76 | – | 2.683"]}, "host_crystal": {"primitive_cell_Å": ["0.0000 5.0511 0.0000", "-0.0077 0.0000 5.0781", "5.2654 0.0000 -0.0080"], "supercell_matrix": [[-2, 1, -1], [1, -2, -1], [-1, -2, 1]], "nearest_image_Å": 12.5, "means_over_directions_in_r²SCAN": {"optical_permittivity": 4.88, "static_permittivity": 23.6, "mean_longitudinal_optical_phonon_meV": 83}, "masses_of_one_band_and_valley_in_HSE06": {"electron": {"density_of_states": 1.8, "harmonic_mean": 1.8}, "hole": {"density_of_states": 2.5, "harmonic_mean": 1.7}}}, "notes_on_the_results": {"notes_with_values_in_HSE06_unless_they_name_another_method": ["At the other charge's structure Zn_Hf(0) has a lower electronic state than the one whose values are given: by 1.08 eV in DD-r²SCAN (net spin 2 μB) and 1.33 eV in HISS (net spin 2 μB).", "Zn_Hf(-1) is never the lowest charge (a negative U), by at least 0.38 eV: 0 and -2 are equal at 1.41 eV from the valence band's edge.", "In HSE06, DD-r²SCAN, HISS and r²SCAN an atom moves by over 0.6 Å, so one straight vibration describes the change only roughly.", "In DD-r²SCAN the carrier changes its orbital on the defect between the minima. The curves keep to one orbital, so barriers beyond that change are less sure."]}, "run_times": ["HSE06 relaxation and search for lower electronic states in our DFT code, 3 runs (144 atoms): 27 to 72 s each on one H100.", "HSE06 in our DFT code: both charges' relaxations, the points of both curves, and the searches for lower electronic states (144 atoms): 330 s on one H100.", "HSE06 relaxation of the perfect supercell, and band edges in the primitive cell, in our DFT code (144 atoms): 24 s on one H200.", "HSE06 electron–phonon couplings with the band edges in our DFT code (144 atoms): 62 s on one H100.", "DD-r²SCAN in our DFT code: both charges' relaxations, the points of both curves, and the searches for lower electronic states (144 atoms): 353 s on one H100.", "DD-r²SCAN relaxation of the perfect supercell, and band edges in the primitive cell, in our DFT code (144 atoms): 24 s on one H200.", "HISS in our DFT code: both charges' relaxations, the points of both curves, and the searches for lower electronic states (144 atoms): 406 s on one H100.", "HISS relaxation of the perfect supercell, and band edges in the primitive cell, in our DFT code (144 atoms): 34 s on one H200.", "r²SCAN in our DFT code: both charges' relaxations, the points of both curves, and the searches for lower electronic states (144 atoms): 1,377 s on 32 vCPUs (AMD EPYC 9755).", "r²SCAN relaxation of the perfect supercell, and band edges in the primitive cell, in our DFT code (144 atoms): 17 s on 32 vCPUs (AMD EPYC)."]}